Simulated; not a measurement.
{"formula": "MgZn6Al2", "space_group": "Immm", "property": "electric field gradients and quadrupole couplings", "method": {"name": "r²SCAN", "program": "dft", "known_error": "In our tests on 74 crystals, 83 quadrupole couplings of various elements lay typically 10% from the measured ones, and within 25% four times in five, though small ones can be far off."}, "notes": ["The gradients are for atoms at rest. Vzz is the tensor's principal value of largest size. A coupling is the size of eQVzz/h, for the isotope's tabulated quadrupole moment Q (Stone, IAEA, INDC(NDS)-0833, 2021). A site's number counts its element's sites in the structure's order."], "caution": "Some of these results are doubtful; see the notes after them.", "values": {"sites": {"Mg": {"Vzz_1e21_V_per_m2": 0.29, "asymmetry": 0.92, "isotope": "25Mg", "quadrupole_coupling_size_MHz": 1.41, "highest_NQR_line_MHz": 0.378}, "Zn1": {"Vzz_1e21_V_per_m2": 4.47, "asymmetry": 0.19, "isotope": "67Zn", "quadrupole_coupling_size_MHz": 13.2, "highest_NQR_line_MHz": 3.93}, "Zn2": {"Vzz_1e21_V_per_m2": 4.54, "asymmetry": 0.31, "isotope": "67Zn", "quadrupole_coupling_size_MHz": 13.4, "highest_NQR_line_MHz": 3.95}, "Al": {"Vzz_1e21_V_per_m2": 0.97, "asymmetry": 0.68, "Vzz_axis": "along a", "isotope": "27Al", "quadrupole_coupling_size_MHz": 3.43, "highest_NQR_line_MHz": 0.955}}}, "structure": {"cell": {"a": 3.039, "b": 7.281, "c": 12.83}, "sites": [["Mg", "2a", 0, 0, 0], ["Zn", "4h", 0, 0.1741, 0.5], ["Zn", "8l", 0, 0.3241, 0.3243], ["Al", "4j", 0.5, 0, 0.3545]], "relaxed_in": "r²SCAN", "starting_structure": "a calculated one from the Alexandria database"}, "ground_state": {"method": "r²SCAN", "program": "dft", "energy_above_hull_meV_per_atom": 73, "magnetic_order": "none"}, "notes_on_the_results": {"notes": ["By Löwdin's projections, Al's p orbital along the axis of Vzz holds 0.87 electrons, and the two across it 1.12 each on average. These counts move charge from anions to cations, so they compare only between sites with like neighbours, and to about 0.03 electron. In our tests such counts followed large changes of a gradient, but not always those of about 10%.", "At Mg, Zn1 and Zn2, a coarser mesh of k-points may change the gradient by up to a quarter, or by 0.04 × 10²¹ V/m² where it is small.", "Where the asymmetry is near 1, Vzz's sign and axis say little.", "The remaining notes are on the crystal's structure and ground state.", "The crystal's relaxation began in space group C2/m with 9 atoms in the primitive cell, and ended within 0.03 Å of the higher symmetry of space group Immm."]}, "run_times": {"this_property": ["r²SCAN single point with electric field gradients, 2 runs (9 atoms): 10 s (1,536 k-points) and 19 s (3,136 k-points) on 16 vCPUs (AMD EPYC).", "r²SCAN single point (9 atoms, 640 k-points): 24 s on 4 vCPUs (AMD EPYC).", "Together these used 9.3 vCPU-minutes."]}}